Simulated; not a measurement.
{"formula": "Sr2MnNbO6", "space_group": "I4/m", "property": "relaxed structure and formation energy", "method": {"name": "r²SCAN+U (U = 1.7 eV on Mn)", "program": "dft", "known_error": "On oxides and halides with a U in our tests, it missed measured formation enthalpies by 0.03 eV per atom and volumes by 1% on average. Its competing phases and elements may have used any of our builds. Put on one zero, their energies agreed within 0.13 meV per atom in nine of ten, but about one magnetic run in fifty ended in another state."}, "notes": ["A learned potential took the relaxation's first steps, and DFT finished it. No distortion of lower symmetry was looked for, except any that an order of spins or orbitals brings, so the crystal may be unstable against one.", "The hull is built from a list of measured and predicted phases of these elements, in the same method. Most of those were relaxed by a learned potential and then loosely by DFT, which in a few left the potential's cell as it was.", "The energies of the metals with a U, and of O₂, F₂ and Cl₂, each have a shift that is fitted to measured formation enthalpies.", "A label such as O1 counts that element's sites, in the structure's order.", "The formation energy is relative to fcc Sr (ferromagnetic in r²SCAN, unlike the real metal; the moments lower that metal by about 8 meV per Sr atom), Mn's fitted energy, bcc Nb and O₂'s fitted energy.", "The relaxed crystal is itself among the listed phases, one from the Materials Project.", "Its gap is called direct or indirect in the zone of the magnetic cell, which is twice as large as the crystal's primitive cell and folds its bands.", "In our tests on oxides, the gap in r²SCAN with a U missed measured ones by 0.5 eV on average, and was about as often too wide as too narrow.", "r²SCAN+U can choose the wrong magnetic order, or give one to a crystal that really has none."], "caution": "Some of these results are doubtful; see the notes after them.", "structure": {"cell": {"a": 5.675, "c": 7.766}, "sites": [["Sr", "4d", 0, 0.5, 0.25], ["Mn", "2a", 0, 0, 0], ["Nb", "2b", 0, 0, 0.5], ["O", "4e", 0, 0, 0.243], ["O", "8h", 0.223, 0.2899, 0]], "relaxed_in": "r²SCAN+U (U = 1.7 eV on Mn)", "before_relaxation": {"source": "a calculated one from the Materials Project", "space_group": "I4/m", "cell": {"a": 5.742, "c": 7.885}, "sites": [["Sr", "4d", 0, 0.5, 0.25], ["Mn", "2a", 0, 0, 0], ["Nb", "2b", 0, 0, 0.5], ["O", "4e", 0, 0, 0.243], ["O", "8h", 0.2167, 0.2962, 0]]}}, "values": {"formation_energy_eV_per_atom": -3.012, "energy_above_hull_meV_per_atom": 9, "band_gap_eV": 0.33, "gap_is_direct": false, "least_direct_gap_eV": 0.86, "density_g_per_cm3": 5.56, "volume_Å3_per_atom": 12.51, "magnetic_order": "antiferromagnetic", "kind_of_order_is_decided_in_this_method": true, "net_moment_μB_per_formula_unit": 0.0, "dimensions_of_bonding": 3, "is_polar": false, "nearest_neighbours_Å": {"Mn–O": 1.89, "Nb–O": 1.97, "Sr–O": 2.61}, "neighbours": {"Sr": "12 O (4 at 2.61, 4 at 2.84 and 4 at 2.99 Å) [SrO₁₂ cuboctahedron]", "Mn": "6 O (2 at 1.89 and 4 at 2.08 Å) [MnO₆ octahedron, uneven bonds]", "Nb": "6 O (4 at 1.97 and 2 at 2.00 Å) [NbO₆ octahedron]", "O1": "1 Mn at 1.89 Å, 1 Nb at 2.00 Å (Mn–O–Nb 180°) and 4 Sr at 2.84 Å", "O2": "1 Nb at 1.97 Å, 1 Mn at 2.08 Å (Nb–O–Mn 165°) and 4 Sr (2 at 2.61 and 2 at 2.99 Å)"}, "shortest_distances_of_other_pairs_Å": {"Sr–Mn": 3.44, "Sr–Nb": 3.44, "Sr–Sr": 3.88, "Mn–Nb": 3.88}, "lowest_mixture_of_other_formulas": [{"formula": "Sr5Nb4O15", "space_group": "P-3c1", "share_of_atoms": 0.6, "formation_energy_eV_per_atom": -3.308, "structure_is_from": "the Materials Project"}, {"formula": "Sr2Mn2O5", "space_group": "Pbam", "share_of_atoms": 0.3, "formation_energy_eV_per_atom": -2.611, "structure_is_from": "the Materials Project"}, {"formula": "Mn3O4", "space_group": "I4_1/amd", "share_of_atoms": 0.058, "formation_energy_eV_per_atom": -2.061}, {"formula": "SrMnO3", "space_group": "C222_1", "share_of_atoms": 0.042, "formation_energy_eV_per_atom": -2.551, "structure_is_from": "the Materials Project"}], "energy_above_that_mixture_meV_per_atom": -17}, "notes_on_the_results": {"notes": ["Through its 12 O, Sr shares faces with 6 Sr, 4 Mn and 4 Nb, and corners with 12 Sr. Through its 6 O, Mn shares faces with 8 Sr, and corners with 6 Nb. Through its 6 O, Nb shares faces with 8 Sr, and corners with 6 Mn.", "The crystal lies 9 meV per atom above another structure of this formula, one from the Materials Project in space group P2_1/m. That structure has a formation energy of −3.021 eV per atom and 12.5 Å³ per atom, and is listed with 40 atoms in its primitive cell. On its own mesh of k-points, that structure's gap is 1.1 eV in r²SCAN+U (a full calculation may find another magnetic order, and a gap that differs by about 1 eV).", "Occupations of the d shells' natural orbitals, out of 1 for each spin, with U = 1.7 eV on Mn: Mn, majority 0.99 × 3, 0.98, 0.42 and minority 0.24, 0.16, 0.09 × 2, 0.06.", "The electrons with a U may settle in several states, and this is the lowest that a search found in this cell."]}, "run_times": {"relaxation_and_ground_state": ["The learned potential PET-OMat, first guess at the structure, which DFT may not use (10 atoms): 11 s on 4 vCPUs (AMD EPYC).", "r²SCAN+U single point, 9 runs (spin-polarised): from 8 s (10 atoms, 4×4×4 k-mesh) to 24 s (10 atoms, 384 k-points) on 4 vCPUs (AMD EPYC), summing to 2.2 min.", "r²SCAN+U single point, 4 runs (spin-polarised): from 11 s (20 atoms, 64 k-points, light settings) to 21 s (20 atoms, 192 k-points) on 16 vCPUs (AMD EPYC), summing to 60 s.", "r²SCAN+U search for the lowest filling of the orbitals, 2 runs (spin-polarised, light settings): 5 s (10 atoms, 3×3×3 k-mesh) and 11 s (20 atoms, 16 k-points) on 4 vCPUs (AMD EPYC).", "r²SCAN+U relaxation (10 atoms, 144 k-points, spin-polarised, 8 steps): 13 s on 16 vCPUs (AMD EPYC).", "r²SCAN+U single point with band energies, 3 runs (20 atoms, 192 k-points, spin-polarised): from 21 s (bands at 22 k-points) to 44 s (bands at 162 k-points) on 16 vCPUs (AMD EPYC), summing to 86 s.", "Together these used 53 vCPU-minutes."]}}